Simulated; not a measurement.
{"formula": "ZrTiCuZn", "space_group": "Pma2", "property": "relaxed structure and formation energy", "method": {"name": "r²SCAN", "program": "dft", "known_error": "On alloys and other crystals with few anions or none in our tests, it missed measured formation enthalpies by 0.05 eV per atom and volumes by 1.5% on average. Its competing phases and elements may have used any of our builds. Put on one zero, their energies agreed within 0.13 meV per atom in nine of ten, but about one magnetic run in fifty ended in another state."}, "notes": ["A learned potential took the relaxation's first steps, and DFT finished it. No distortion of lower symmetry was looked for, except any that an order of spins or orbitals brings, so the crystal may be unstable against one.", "The hull is built from a list of measured and predicted phases of these elements, in the same method. Most of those were relaxed by a learned potential and then loosely by DFT, which in a few left the potential's cell as it was.", "In our tests the cohesive energies of 22 transition metals missed by 0.4 eV per atom on average, and a compound carries its elements' errors in proportion.", "The states at the Fermi level are averaged over about 0.1 eV.", "Our list of phases has no other structure of this formula, so none was compared.", "r²SCAN can give a metal moments that are too large, or that the real one lacks, and can choose the wrong order."], "caution": "Some of these results are doubtful; see the notes after them.", "values": {"formation_energy_eV_per_atom": -0.177, "energy_above_hull_meV_per_atom": 55, "cohesive_energy_eV_per_atom": 4.11, "band_gap_eV": 0.0, "states_at_fermi_level_per_eV_per_atom": 0.62, "unenhanced_sommerfeld_coefficient_mJ_per_K2_per_mol_of_atoms": 1.47, "density_g_per_cm3": 6.81, "volume_Å3_per_atom": 16.34, "magnetic_order": "ferromagnetic", "kind_of_order_is_decided_in_this_method": false, "net_moment_μB_per_formula_unit": 1.09, "dimensions_of_bonding": 3, "is_polar": true, "nearest_neighbours_Å": {"Ti–Cu": 2.56, "Ti–Zn": 2.71, "Zr–Cu": 2.75}, "neighbours": {"Zr": "4 Cu (1 at 2.75, 2 at 2.87 and 1 at 3.05 Å), 4 Zn (1 at 2.85, 2 at 2.89 and 1 at 3.01 Å), 2 Ti at 3.09 and 3.34 Å and 4 Zr (2 at 3.11 and 2 at 3.27 Å)", "Ti": "4 Cu (1 at 2.56, 2 at 2.61 and 1 at 2.71 Å), 4 Zn (2 at 2.71, 1 at 2.73 and 1 at 2.74 Å), 2 Ti at 2.96 Å and 2 Zr at 3.09 and 3.34 Å", "Cu": "4 Ti (1 at 2.56, 2 at 2.61 and 1 at 2.71 Å), 4 Zr (1 at 2.75, 2 at 2.87 and 1 at 3.05 Å), 1 Zn at 2.81 Å and 2 Cu at 2.86 Å", "Zn": "4 Ti (2 at 2.71, 1 at 2.73 and 1 at 2.74 Å), 1 Cu at 2.81 Å, 4 Zr (1 at 2.85, 2 at 2.89 and 1 at 3.01 Å) and 2 Zn at 2.97 Å"}, "lowest_mixture_of_other_formulas": [{"formula": "TiCu", "space_group": "P4/nmm", "share_of_atoms": 0.5, "formation_energy_eV_per_atom": -0.143, "structure_is_from": "the Materials Project"}, {"formula": "ZrZn", "space_group": "Pm-3m", "share_of_atoms": 0.5, "formation_energy_eV_per_atom": -0.322, "structure_is_from": "the Materials Project"}], "energy_above_that_mixture_meV_per_atom": 55}, "structure": {"cell": {"a": 4.451, "b": 4.571, "c": 6.425}, "sites": [["Zr", "2c", 0.25, 0.2374, 0], ["Ti", "2c", 0.25, 0.2142, 0.4804], ["Cu", "2c", 0.25, 0.6958, 0.277], ["Zn", "2c", 0.25, 0.7158, 0.7146]], "relaxed_in": "r²SCAN", "before_relaxation": {"source": "a calculated one from the Alexandria database", "space_group": "P4mm", "cell": {"a": 3.153, "c": 6.669}, "sites": [["Zr", "1a", 0, 0, 0], ["Ti", "1a", 0, 0, 0.4866], ["Cu", "1b", 0.5, 0.5, 0.2828], ["Zn", "1b", 0.5, 0.5, 0.721]]}}, "notes_on_the_results": {"notes": ["The crystal's relaxation began in space group P4mm with 4 atoms in the primitive cell, and didn't keep that symmetry.", "The formation energy is relative to ω-Zr (lower in r²SCAN than its usual form), ω-Ti (lower in r²SCAN than its usual form), fcc Cu and hcp Zn.", "The magnetic order is undecided, since the lowest states are too close to rank with confidence."]}, "run_times": {"relaxation_and_ground_state": ["The learned potential PET-MAD, first guess at the structure, which DFT may not use (4 atoms): 10 s on 4 vCPUs (AMD EPYC).", "r²SCAN single point, 9 runs: from 8 s (4 atoms, 486 k-points, light settings) to 55 s (8 atoms, 256 k-points, spin-polarised, light settings) on 4 vCPUs, summing to 3.3 min.", "r²SCAN single point, 8 runs (spin-polarised): from 17 s (16 atoms, 128 k-points, light settings) to 2.8 min (16 atoms, 1,152 k-points) on 16 vCPUs (AMD EPYC), summing to 8.9 min.", "r²SCAN relaxation (4 atoms, 576 k-points, spin-polarised, 6 steps): 29 s on 4 vCPUs (Intel Xeon).", "r²SCAN relaxation, 6 runs (spin-polarised): from 20 s (8 atoms, 288 k-points, 6 steps) to 79 s (16 atoms, 140 k-points, 8 steps) on 16 vCPUs (AMD EPYC), summing to 4.4 min.", "r²SCAN single point (8 atoms, 243 k-points, spin-polarised, light settings): 27 s on 4 vCPUs (Intel Xeon).", "r²SCAN single point with band energies (8 atoms, 672 k-points, bands at 294 k-points, spin-polarised): 38 s on 16 vCPUs (AMD EPYC).", "Together these used 4.0 vCPU-hours."]}}